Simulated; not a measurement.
{"formula": "Ba7Ta3O15", "space_group": "P1", "property": "refractive index and optical absorption", "method": {"name": "r²SCAN by independent particles, moved to HSE06's gap, without excitons, local fields, phonons or spin–orbit coupling", "program": "dft", "known_error": "We have no test on magnets, and in our tests on 54 other crystals with direct gaps over 1.2 eV, it missed the refractive index measured below the gap by 3% on average."}, "notes": ["The onsets share the error of HSE06's gap. We have no test on such magnets, and in our tests on 44 magnetic insulators of 3d metals HSE06 missed the measured gap by 0.7 eV on average.", "Coordinates of k are in the reciprocal axes of the conventional cell.", "The remaining notes are on the crystal's structure and ground state.", "Where the moments lie on non-metals, the gap in r²SCAN can be far narrower than a hybrid functional's.", "r²SCAN can choose the wrong magnetic order, or give one to a crystal that really has none."], "caution": "Some of these results are doubtful; see the notes after them.", "structure": {"cell": {"a": 9.007, "b": 10.622, "c": 10.641, "alpha": 79.57, "beta": 64.62, "gamma": 64.59}, "sites": [["Ba", "1a", 0, 0, 0], ["Ba", "1a", -0.0202, 0.9268, 0.6556], ["Ba", "1a", 0.0643, 0.1371, 0.2728], ["Ba", "1a", 0.1602, 0.332, 0.84], ["Ba", "1a", 0.1733, 0.4689, 0.1727], ["Ba", "1a", 0.2986, 0.5133, 0.4324], ["Ba", "1a", 0.3932, 0.7207, 0.0558], ["Ba", "1a", 0.4093, 0.9215, 0.6488], ["Ba", "1a", 0.5027, 0.1258, 0.2655], ["Ba", "1a", 0.6323, 0.1729, 0.5311], ["Ba", "1a", 0.6625, 0.3238, 0.856], ["Ba", "1a", 0.7265, 0.5164, 0.4435], ["Ba", "1a", 0.8129, 0.6518, 0.7078], ["Ba", "1a", 0.8212, 0.7292, 0.0651], ["Ta", "1a", 0.0886, 0.2238, 0.5696], ["Ta", "1a", 0.312, 0.6158, 0.7481], ["Ta", "1a", 0.4059, 0.8236, 0.3522], ["Ta", "1a", 0.4842, 0.0419, 0.958], ["Ta", "1a", 0.7188, 0.4259, 0.1355], ["Ta", "1a", 0.9345, 0.8238, 0.3555], ["O", "1a", 0.0444, 0.757, 0.1625], ["O", "1a", 0.0629, 0.0976, 0.7326], ["O", "1a", 0.1309, 0.5811, 0.708], ["O", "1a", 0.14, 0.826, 0.3619], ["O", "1a", 0.1539, 0.2983, 0.3801], ["O", "1a", 0.1444, 0.792, 0.8286], ["O", "1a", 0.2495, 0.0081, 0.4444], ["O", "1a", 0.3347, -0.025, 0.9274], ["O", "1a", 0.2962, 0.5026, 0.9052], ["O", "1a", 0.3294, 0.1886, 0.557], ["O", "1a", 0.3234, 0.1962, 0.0821], ["O", "1a", 0.3462, 0.7317, 0.5378], ["O", "1a", 0.4271, 0.9153, 0.166], ["O", "1a", 0.4283, 0.444, 0.6239], ["O", "1a", 0.4964, 0.4307, 0.1338], ["O", "1a", 0.5231, 0.1556, 0.8021], ["O", "1a", 0.5175, 0.6407, 0.2605], ["O", "1a", 0.5368, 0.6213, 0.7149], ["O", "1a", 0.6174, 0.8238, 0.3449], ["O", "1a", 0.7063, 0.8659, 0.8731], ["O", "1a", 0.6578, 0.3495, 0.3242], ["O", "1a", 0.6949, 0.0293, 0.9948], ["O", "1a", 0.7335, 0.5574, 0.9745], ["O", "1a", 0.7642, 0.8891, 0.547], ["O", "1a", 0.8335, 0.0135, 0.2883], ["O", "1a", 0.8809, 0.2655, 0.0267], ["O", "1a", 0.8954, 0.4684, 0.1641], ["O", "1a", 0.8858, 0.209, 0.5529], ["O", "1a", 0.9556, 0.3857, 0.6783], ["O", "1a", 0.9594, 0.6332, 0.4192]], "relaxed_in": "r²SCAN", "starting_structure": "a guess, made by putting other elements into another crystal's structure, and relaxing or resizing it with learned potentials"}, "values": {"refractive_index_at_long_wavelengths": 2.0, "electronic_permittivity": 3.98, "refractive_index_at_589_nm": 2.16, "refractive_index_at_589_nm_by_polarisation": {"at 36° from a": 2.09, "at 38° from b": 2.12, "at 46° from c": 2.27}, "birefringence_at_long_wavelengths": 0.062, "birefringence_at_589_nm": 0.175, "abbe_number": null, "onset_of_direct_absorption_at_1_per_μm_eV": 2.13, "onset_above_band_gap_eV": 0.05, "onset_of_direct_absorption_at_10_per_μm_eV": 6.31, "direct_absorption_at_589_nm_per_μm": 0, "efficiency_of_an_ideal_solar_cell_0.5_μm_thick_by_direct_absorption_percent": 18.4}, "ground_state": {"method": "r²SCAN", "program": "dft", "energy_above_hull_meV_per_atom": 21, "magnetic_order": "ferromagnetic", "kind_of_order_is_decided_in_this_method": false}, "notes_on_the_results": {"notes": ["Every transition is moved up by 1.20 eV, which makes the least direct gap 2.12 eV, as in HSE06. The band gap in HSE06 is 2.07 eV, and without phonons nothing is absorbed between the two.", "The transition across r²SCAN's least direct gap, at the zone-boundary point k = (0, 0.5, 0), is forbidden or nearly so: its Kane energy 2|p|²/m is under 0.01 eV. No transition at that point up to 3.0 eV higher has a mean Kane energy of 1 eV.", "Some polarisation reaches 1 per μm at 2.12 eV, and at 2.34 eV all of them do, a spread of 0.22 eV. The first polarisation lies at 35° from c and the last at 14° from a, 87° apart.", "Up to 9 eV, the mean ε₂, smoothed, has peaks of 0.63 at 2.5 eV, 0.63 at 3.3 eV, 0.31 at 5.4 eV and 5.5 at 7.6 eV.", "The mean index doesn't rise from 656 nm to 486, where it is 2.07 and 2.04, so it has no Abbe number.", "Sunlight (AM1.5G) offers 13.0 mA/cm² above the band gap of 2.07 eV, of which a film 500 nm thick on a mirror, with no reflection at its front, absorbs 11.3. With only the radiative loss of a perfect absorber with that gap, a film's efficiency would be 18.4%. That is as uncertain as the absorption near the edge.", "The shift exceeds the gap that it corrects, so the strength of the absorption near the edge is uncertain. Where that absorption is strong, the index is uncertain too, even at long wavelengths. In a magnet one shift for all transitions is crude, and those within an ion's own shell, which colour many such crystals, are missing.", "The remaining notes are on the crystal's structure and ground state.", "The crystal's relaxation moved far from the starting structure.", "The magnetic order is undecided, since the lowest states are too close to rank with confidence."]}, "run_times": {"this_property": ["HSE06 single point with band energies (50 atoms, 12 k-points, bands at 7 k-points, spin-polarised): 8.8 min on 32 vCPUs (AMD EPYC).", "r²SCAN single point with independent-particle optics (50 atoms, 4×4×4 k-mesh, 268 empty bands, spin-polarised): 81 min on 32 vCPUs (AMD EPYC).", "r²SCAN single point with independent-particle optics (50 atoms, 4×4×4 k-mesh, 1 k-point for the optics, 166 empty bands, spin-polarised): 17 min on 16 vCPUs (AMD EPYC).", "Together these used 52 vCPU-hours."]}}